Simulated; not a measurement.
{"material": "amorphous Sn₇₀Al₃₀ oxide", "family": "amorphous oxide semiconductors", "design": {"base": "Sn", "second": "Al", "second_percent": 30, "third": null, "third_percent": 0, "fourth": null, "fourth_percent": 0}, "nominal_atomic_percent": {"Al": 10.53, "O": 64.91, "Sn": 24.56}, "method": "One cell of this glass, which learned potentials quenched from the melt and DFT then relaxed. One cell's values scatter about the glass's. Springs kept the hot anions from pairing. So fast a quench leaves more disorder than a real glass has, and the composition may really crystallise or unmix. VASP then calculated the cells in r²SCAN+rVV10 at one k-point, without spin. A cell counts as relaxed if no force is over 0.15 eV/Å. A learned potential proposes how the ions follow a strain or a field, and directions in which it slides are pinned. That can leave one cell's modulus a fifth too high. The moduli are Voigt's averages, an upper bound. Neighbours are counted within 1.32 times the cation's usual distance to its three nearest anions, and their means are over the cations. The mean bond length averages each kind of bond's median. The formation energy is from the elements' crystals and molecules, whose runs had their own cutoff and k-meshes, with no correction. The electrons' responses are plain r²SCAN's. ε∞ is from our DFT code, by perturbation theory on a 3×3×3 mesh, with the cells as VASP had relaxed them. The ions' part of κ is VASP's, with Born charges from a finite field at one k-point. The spectrum is VASP's, of independent electrons on a 3×3×3 mesh, with the empty bands raised by HSE06's shift. Tauc's line is fitted where α is 30,000 to 200,000 per cm, and no gap is given where it ends well below the cells' lowest transitions. The index is at 633 nm, from our DFT code's ε∞, with that spectrum's dispersion.", "check_against_measurements": {"summary": "Against measurements on dense films and bulk glasses of oxides and oxynitrides, this method's mean error, and its root-mean-square error in a change, were: density 1% low and 5% (45 cases); Young's modulus 18% low and 21% (29 cases); index 1% high and 3% (34 cases); dielectric constant κ 3% low and 37% (76 cases); Tauc gap 13% low and 23% (31 cases, and 1 with no value). Over amorphous materials of all sorts, they were 1% high and 2% for 50 bond lengths, and 1% high and 13% for 53 coordination numbers. No formation energy or thermal conductivity was compared. Those cases had ε∞ from VASP's finite field at one k-point, so the index and κ with our DFT code's ε∞ haven't been compared with measurements.", "properties": {"density": {"bar": "met", "least_change_taken_as_resolved": "12%"}, "Young's modulus": {"bar": "missed, with an error in a change of 21% (23% among films), against a bar of 11% and 64% for predicting no change", "least_change_taken_as_resolved": "26%"}, "refractive index": {"bar": "missed, with an error in a change of 4.1% among films, against a bar of 3.5% and 19% for predicting no change", "least_change_taken_as_resolved": "7%"}, "dielectric constant κ": {"bar": "missed, with an error in a change of 37% (45% among films), against a bar of 15% and 90% for predicting no change", "least_change_taken_as_resolved": "57%"}, "mean bond length": {"bar": "missed, with an error in a change of 2.7% among films, against a bar of 2% and 22% for predicting no change", "least_change_taken_as_resolved": "4%"}, "mean coordination number": {"bar": "missed, with an error in a change of 13% (15% among films), against a bar of 10% and 69% for predicting no change", "least_change_taken_as_resolved": "17%"}}}, "atoms_in_the_cell": {"Al": 10, "O": 63, "Sn": 24}, "density_g_per_cm3": 5.746, "youngs_modulus_gpa": 131.719, "mean_coordination": 5.559, "mean_bond_length_angstrom": 2.008, "formation_energy_ev_per_atom": -2.108, "static_dielectric_constant": 12.917, "refractive_index": 2.007, "tauc_gap_ev": 2.898, "bulk_modulus_gpa": 108.955, "shear_modulus_gpa": 50.719, "electronic_dielectric_constant": 3.879, "hse06_gap_between_levels_at_gamma_ev": 2.79, "failures": [], "structure_from_the_learned_potential": {"cubic_cell_side_angstrom": 10.618, "positions_angstrom": {"Al": [[5.364, 2.246, 8.199], [2.173, 6.074, 10.522], [0.77, 1.829, 2.033], [5.538, 4.869, 8.852], [8.813, 4.707, 8.343], [2.53, 0.958, 8.788], [8.57, 9.025, 4.524], [3.213, 8.362, 3.801], [0.264, 7.629, 2.118], [4.129, 5.158, 2.349]], "O": [[4.846, 1.186, 2.744], [4.637, 3.578, 1.87], [3.796, 7.428, 5.086], [0.726, 6.51, 0.812], [5.279, 6.424, 2.65], [5.016, 6.288, 9.984], [0.069, 8.71, 8.233], [10.485, 6.042, 3.109], [0.167, 4.599, 8.049], [1.686, 10.396, 9.756], [1.814, 0.05, 7.24], [6.517, 8.23, 8.5], [6.624, 0.973, 8.401], [3.922, 8.918, 2.234], [3.698, 1.015, 10.518], [5.493, 0.169, 5.598], [7.772, 2.135, 5.556], [2.289, 6.831, 8.925], [5.949, 5.634, 5.09], [1.567, 2.392, 8.381], [2.726, 4.453, 6.664], [0.089, 3.855, 5.032], [5.373, 2.882, 4.727], [9.677, 8.845, 2.837], [9.156, 0.23, 0.684], [1.553, 8.068, 3.297], [6.599, 0.363, 0.569], [1.905, 3.151, 2.506], [3.415, 4.743, 3.899], [10.022, 3.235, 2.537], [9.057, 8.316, 0.197], [7.658, 5.78, 1.643], [7.71, 2.413, 2.976], [9.315, 6.435, 8.774], [2.718, 9.873, 4.587], [0.604, 6.626, 6.032], [10.314, 9.462, 5.216], [8.149, 9.692, 6.281], [7.252, 5.267, 9.189], [8.516, 4.838, 6.601], [7.952, 10.604, 3.647], [10.446, 1.623, 6.157], [7.091, 8.446, 3.259], [3.243, 6.216, 1.283], [9.434, 0.226, 8.743], [10.524, 1.033, 3.4], [1.801, 4.36, 10.612], [5.945, 3.686, 7.396], [9.738, 4.421, 0.377], [0.965, 8.981, 1.024], [8.495, 7.221, 4.881], [2.662, 1.931, 5.208], [8.181, 4.689, 4.052], [4.746, 5.997, 7.549], [4.442, 9.294, 7.352], [7.166, 2.849, 0.339], [5.001, 3.248, 9.613], [8.997, 2.942, 8.913], [3.885, 8.675, 10.261], [3.964, 1.336, 7.749], [6.661, 8.195, 0.625], [0.468, 1.855, 0.34], [1.975, 0.469, 2.29]], "Sn": [[9.79, 5.69, 5.049], [0.5, 6.738, 7.954], [8.087, 1.33, 9.896], [4.383, 7.681, 8.556], [7.113, 6.462, 3.515], [6.444, 1.238, 4.096], [8.231, 3.892, 1.694], [5.27, 1.994, 0.754], [6.924, 3.992, 5.668], [7.727, 7.145, 9.845], [0.846, 9.932, 3.65], [10.361, 10.362, 6.984], [1.321, 3.089, 6.476], [9.413, 2.339, 4.392], [4.853, 7.56, 1.045], [2.786, 10.011, 0.803], [6.458, 9.863, 7.248], [0.641, 4.702, 1.801], [3.477, 0.198, 6.123], [3.969, 5.608, 5.678], [3.624, 2.698, 3.585], [7.89, 9.572, 1.697], [0.315, 3.303, 9.671], [10.447, 9.655, 10.111]]}}, "structure_relaxed_by_dft": {"cubic_cell_side_angstrom": 10.605, "positions_angstrom": {"Al": [[5.366, 2.237, 8.172], [2.168, 6.069, 10.506], [0.761, 1.829, 2.021], [5.532, 4.849, 8.84], [8.798, 4.694, 8.308], [2.536, 0.957, 8.787], [8.567, 9.027, 4.527], [3.196, 8.346, 3.804], [0.247, 7.626, 2.109], [4.115, 5.143, 2.344]], "O": [[4.835, 1.173, 2.735], [4.622, 3.566, 1.861], [3.788, 7.421, 5.093], [0.72, 6.517, 0.8], [5.3, 6.38, 2.618], [5.051, 6.277, 9.993], [0.075, 8.69, 8.237], [10.467, 6.039, 3.099], [0.16, 4.584, 8.015], [1.68, 10.378, 9.743], [1.817, 0.037, 7.235], [6.537, 8.201, 8.525], [6.621, 0.964, 8.392], [3.913, 8.902, 2.245], [3.692, 1.014, 10.5], [5.501, 0.174, 5.604], [7.759, 2.145, 5.542], [2.291, 6.819, 8.916], [5.939, 5.645, 5.079], [1.565, 2.383, 8.369], [2.707, 4.452, 6.65], [0.072, 3.85, 5.019], [5.353, 2.885, 4.708], [9.655, 8.835, 2.847], [9.142, 0.24, 0.695], [1.545, 8.04, 3.294], [6.587, 0.372, 0.565], [1.894, 3.15, 2.503], [3.405, 4.735, 3.895], [10.004, 3.227, 2.53], [9.06, 8.297, 0.233], [7.689, 5.838, 1.553], [7.679, 2.416, 2.96], [9.296, 6.413, 8.784], [2.709, 9.862, 4.581], [0.593, 6.636, 6.032], [10.309, 9.46, 5.208], [8.145, 9.671, 6.274], [7.247, 5.222, 9.168], [8.5, 4.835, 6.56], [7.961, 0.006, 3.655], [10.427, 1.611, 6.148], [7.061, 8.463, 3.273], [3.237, 6.212, 1.282], [9.407, 0.213, 8.73], [10.517, 1.029, 3.387], [1.797, 4.355, 10.597], [5.937, 3.681, 7.37], [9.729, 4.418, 0.374], [0.955, 8.998, 1.05], [8.491, 7.222, 4.864], [2.652, 1.929, 5.209], [8.141, 4.715, 3.974], [4.731, 5.976, 7.554], [4.452, 9.268, 7.339], [7.165, 2.858, 0.344], [5.0, 3.232, 9.593], [8.994, 2.934, 8.891], [3.873, 8.662, 10.251], [3.96, 1.331, 7.739], [6.645, 8.218, 0.645], [0.453, 1.843, 0.327], [1.989, 0.49, 2.291]], "Sn": [[9.78, 5.692, 5.036], [0.493, 6.723, 7.96], [8.087, 1.341, 9.882], [4.419, 7.671, 8.557], [7.107, 6.483, 3.494], [6.429, 1.235, 4.089], [8.22, 3.909, 1.697], [5.268, 1.994, 0.747], [6.902, 3.992, 5.635], [7.733, 7.045, 9.963], [0.845, 9.912, 3.633], [10.362, 10.34, 6.984], [1.306, 3.084, 6.467], [9.402, 2.316, 4.383], [4.845, 7.559, 1.05], [2.782, 10.005, 0.804], [6.467, 9.829, 7.261], [0.64, 4.7, 1.796], [3.481, 0.186, 6.12], [3.963, 5.596, 5.675], [3.604, 2.679, 3.577], [7.876, 9.583, 1.706], [0.318, 3.303, 9.652], [10.427, 9.647, 10.107]]}}, "run_times": ["r²SCAN response to a field in our DFT code, 4 runs (97 atoms): 23 to 29 s each on one H100."]}